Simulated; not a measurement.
{"formula": "Ba2AuGaTe5", "space_group": "Cmc2_1", "property": "electric field gradients and quadrupole couplings", "method": {"name": "r²SCAN+rVV10", "program": "dft", "known_error": "These runs use's own PAW data, which differ from the ground state's."}, "notes": ["The gradients are for atoms at rest. Vzz is the tensor's principal value of largest size. A coupling is the size of eQVzz/h, for the isotope's tabulated quadrupole moment Q (Stone, IAEA, INDC(NDS)-0833, 2021). A site's number counts its element's sites in the structure's order.", "Spin–orbit coupling is left out, which can move the gradients at and beside Au and Te. In our tests it moved some heavy elements' by next to nothing, and Bi's in Bi₂Se₃ by over half."], "caution": "Some of these results are doubtful; see the notes after them.", "structure": {"cell": {"a": 4.386, "b": 22.654, "c": 12.245}, "sites": [["Ba", "4a", 0, 0.054, 0], ["Ba", "4a", 0, 0.1763, 0.3694], ["Au", "4a", 0, 0.1933, 0.7911], ["Ga", "4a", 0, 0.4094, 0.1315], ["Te", "4a", 0, 0.0422, 0.7211], ["Te", "4a", 0, 0.293, 0.1456], ["Te", "4a", 0, 0.3244, 0.4378], ["Te", "4a", 0, 0.3678, 0.6642], ["Te", "4a", 0, 0.4393, 0.9256]], "relaxed_in": "r²SCAN+rVV10", "starting_structure": "a calculated one from the Alexandria database"}, "values": {"sites": {"Ba1": {"Vzz_1e21_V_per_m2": -6.44, "asymmetry": 0.68, "isotope": "137Ba", "quadrupole_coupling_size_MHz": 36.8, "highest_NQR_line_MHz": 19.8}, "Ba2": {"Vzz_1e21_V_per_m2": -6.84, "asymmetry": 0.27, "isotope": "137Ba", "quadrupole_coupling_size_MHz": 39.0, "highest_NQR_line_MHz": 19.8}, "Au": {"Vzz_1e21_V_per_m2": 28.3, "asymmetry": 0.15, "Vzz_axis": "at 87° to its shortest bond (to Te)", "isotope": "197Au", "quadrupole_coupling_size_MHz": 374, "highest_NQR_line_MHz": 188}, "Ga": {"Vzz_1e21_V_per_m2": -1.93, "asymmetry": 0.3, "isotope": "69Ga", "quadrupole_coupling_size_MHz": 7.98, "highest_NQR_line_MHz": 4.05}, "Te1": {"Vzz_1e21_V_per_m2": -36.1, "asymmetry": 0.96}, "Te2": {"Vzz_1e21_V_per_m2": 2.27, "asymmetry": 0.81}, "Te3": {"Vzz_1e21_V_per_m2": -60.8, "asymmetry": 0.87}, "Te4": {"Vzz_1e21_V_per_m2": 62.1, "asymmetry": 0.08}, "Te5": {"Vzz_1e21_V_per_m2": 34.2, "asymmetry": 0.56}}}, "ground_state": {"method": "r²SCAN+rVV10", "program": "dft", "energy_above_hull_meV_per_atom": 105, "magnetic_order": "none"}, "notes_on_the_results": {"notes": ["By Löwdin's projections in the DFT code, Au's d orbitals hold 9.73 electrons, and dxy + dx²−y² − (dxz + dyz)/2 − dz² is −0.09, with z along the axis of Vzz. These counts move charge from anions to cations, so they compare only between sites with like neighbours, and to about 0.03 electron. A positive imbalance makes Vzz more positive, but uneven p orbitals, which aren't counted, often outweigh it.", "The gradient at Au is less sure than the known error says. Those of linear gold(I) were 11 to 38% too small, and those of square-planar gold(III) up to 1.9 mm/s off, most of all where the measured one is near zero.", "At Ba1, Ba2, Ga, Te1, Te2, Te3, Te4 and Te5, a coarser mesh of k-points may change the gradient by up to a quarter, or by 0.04 × 10²¹ V/m² where it is small.", "Where the asymmetry is near 1, Vzz's sign and axis say little.", "The remaining notes are on the crystal's structure and ground state.", "The crystal's relaxation moved far from the starting structure.", "The ground state's bands, in r²SCAN+rVV10, touch or overlap only slightly, and that functional can close a real gap."]}, "run_times": {"this_property": ["r²SCAN+rVV10 single point with electric field gradients (18 atoms, 320 k-points): 2.2 min on 16 vCPUs (Intel Xeon).", "r²SCAN+rVV10 single point with electric field gradients on a coarser k-mesh as a check (18 atoms, 160 k-points): 3.0 min on 4 vCPUs (Intel Xeon).", "r²SCAN+rVV10 single point (18 atoms, 160 k-points): 44 s on 16 vCPUs (AMD EPYC).", "Together these used 58 vCPU-minutes."]}}